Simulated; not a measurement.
{"formula": "BaAuSn2", "space_group": "Cmcm", "property": "Mössbauer parameters", "of": {"nucleus": "197Au"}, "method": {"name": "r²SCAN", "program": "dft", "known_error": "Those of linear gold(I) were 11 to 38% too small, and those of square-planar gold(III) up to 1.9 mm/s off, most of all where the measured one is near zero."}, "notes": ["Spin–orbit coupling is left out, which can move the gradients at and beside Au and Sn. In our tests it moved some heavy elements' by next to nothing, and Bi's in Bi₂Se₃ by over half.", "Where the asymmetry is near 1, the signs and Vzz's axis say little.", "The line was fitted to shifts from −1.47 to +2.45 mm/s, so one outside that range may be further off."], "values": {"sites": {"Au": {"isomer_shift_mm_per_s": null, "quadrupole_splitting_mm_per_s": -0.92, "Vzz_1e21_V_per_m2": -7.85, "asymmetry": 0.81, "Vzz_axis": "along a"}}}, "structure": {"cell": {"a": 4.514, "b": 13.249, "c": 7.777}, "sites": [["Ba", "4c", 0, 0.0621, 0.25], ["Au", "4c", 0, 0.7881, 0.25], ["Sn", "8f", 0, 0.3427, 0.0511]], "relaxed_in": "r²SCAN", "starting_structure": "a calculated one from the Alexandria database"}, "ground_state": {"method": "r²SCAN", "program": "dft", "energy_above_hull_meV_per_atom": 85, "magnetic_order": "none"}, "notes_on_the_results": {"notes": ["The parameters are for atoms at rest. Velocities are for the γ ray of 77.3 keV. The splitting has the sign of eQVzz, for the ground level's tabulated quadrupole moment Q of +547 mb (Stone, IAEA, INDC(NDS)-0833, 2021).", "At Au the isomer shift comes out as +2.56 mm/s.", "By Löwdin's projections in the DFT code, Au's d orbitals hold 9.60 electrons, and dxy + dx²−y² − (dxz + dyz)/2 − dz² is +0.04, with z along the axis of Vzz. These counts move charge from anions to cations, so they compare only between sites with like neighbours, and to about 0.03 electron. A positive imbalance makes Vzz more positive, but uneven p orbitals, which aren't counted, often outweigh it.", "The isomer shift is against a source in Pt, from the density at the nucleus by a straight line that is fitted to the measured shifts of 12 sites. It misses those by nearly a fifth of their range, so the shift isn't given as a value.", "The remaining notes are on the crystal's structure and ground state.", "The crystal lies 85 meV per atom above another structure of this formula, one built by analogy with a form of BaCuSn₂, in space group Cmcm too but with its atoms arranged differently."]}, "run_times": {"this_property": ["r²SCAN single point with electric field gradients (8 atoms, 1,800 k-points): 99 s on 4 vCPUs (Intel Xeon).", "r²SCAN single point with electric field gradients on a coarser k-mesh as a check (8 atoms, 864 k-points): 98 s on 4 vCPUs (Intel Xeon).", "r²SCAN single point (8 atoms, 384 k-points): 56 s on 4 vCPUs (Intel Xeon).", "Together these used 17 vCPU-minutes."]}}